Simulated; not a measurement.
{"formula": "AgHgInF6", "space_group": "P4_2nm", "property": "electric field gradients and quadrupole couplings", "method": {"name": "r²SCAN", "program": "dft", "known_error": "These runs use's own PAW data, which differ from the ground state's."}, "notes": ["The gradients are for atoms at rest. Vzz is the tensor's principal value of largest size. A coupling is the size of eQVzz/h, for the isotope's tabulated quadrupole moment Q (Stone, IAEA, INDC(NDS)-0833, 2021). A site's number counts its element's sites in the structure's order.", "Spin–orbit coupling is left out, which can move the gradients at and beside Hg and In. In our tests it moved some heavy elements' by next to nothing, and Bi's in Bi₂Se₃ by over half.", "We haven't compared a gradient at Hg with measurement, so the known error doesn't cover it.", "The remaining notes are on the crystal's structure and ground state.", "r²SCAN puts Cu's and Ag's filled d levels too high, so such a compound's gap is typically 1 to 2 eV too narrow, and can close."], "structure": {"cell": {"a": 5.212, "c": 10.636}, "sites": [["Ag", "2a", 0, 0, 0], ["Hg", "2a", 0, 0, 0.3319], ["In", "2a", 0, 0, 0.6655], ["F", "4c", 0.1805, 0.1805, 0.5135], ["F", "4c", 0.1936, 0.1936, 0.8092], ["F", "4c", 0.2185, 0.2185, 0.1741]], "relaxed_in": "r²SCAN", "starting_structure": "a calculated one from the Alexandria database"}, "values": {"sites": {"Ag": {"Vzz_1e21_V_per_m2": 3.41, "asymmetry": 0.72}, "Hg": {"Vzz_1e21_V_per_m2": 9.31, "asymmetry": 0.11, "Vzz_axis": "at right angles to c", "isotope": "201Hg", "quadrupole_coupling_size_MHz": 87.1, "highest_NQR_line_MHz": 43.7}, "In": {"Vzz_1e21_V_per_m2": 4.42, "asymmetry": 0.26, "isotope": "115In", "quadrupole_coupling_size_MHz": 82.5, "highest_NQR_line_MHz": 13.7}, "F1": {"Vzz_1e21_V_per_m2": -8.14, "asymmetry": 0.54}, "F2": {"Vzz_1e21_V_per_m2": 9.92, "asymmetry": 0.69}, "F3": {"Vzz_1e21_V_per_m2": 9.75, "asymmetry": 0.67}}}, "ground_state": {"method": "r²SCAN", "program": "dft", "energy_above_hull_meV_per_atom": 36, "magnetic_order": "none"}, "notes_on_the_results": {"notes": ["Among the atoms of Hg, Vzz lies along 2 different directions."]}, "run_times": {"this_property": ["r²SCAN single point with electric field gradients (18 atoms, 128 k-points): 44 s on 4 vCPUs (Intel Xeon)."]}}